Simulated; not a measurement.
{"formula": "FeSb2S4", "space_group": "Pnma", "property": "relaxed structure and ground state", "method": {"name": "B3LYP", "program": "dft", "in_general": "The crystal is relaxed with density functional theory in a plane-wave PAW code, using B3LYP, a hybrid functional that was fitted to molecules, with a fifth of exact exchange, with spin. DFT starts from a learned potential's guess (PET-MAD or PET-OMat) where that lies near the starting structure, and from the starting structure too where the guess goes far. A few collinear magnetic orders are tried wherever a moment survives, and the relaxation keeps the starting symmetry unless such an order lowers it. All this is at 0 K, for perfectly ordered crystals, without zero-point energy, spin–orbit coupling, a Hubbard U or long-range dispersion forces. Here r²SCAN relaxes each crystal first and searches its magnetic orders. B3LYP then relaxes it again on a coarser k-mesh, and its energy is corrected to the usual mesh by the change that r²SCAN shows between the two. In HSE06, where we tested it, that leaves an error of about 2 meV per atom in an insulator, and up to 20 in a metal. Where both functionals give a crystal no moments and a gap of over 0.15 eV, and r²SCAN shows that the coarser mesh displaces its structure, that is corrected in the same way."}, "caution": "Some of these results are doubtful; see the notes after them.", "structure": {"cell": {"a": 12.088, "b": 3.807, "c": 15.818}, "sites": [["Fe", "4c", 0.1756, 0.25, 0.1595], ["Sb", "4c", 0.0456, 0.25, 0.6349], ["Sb", "4c", 0.3509, 0.25, 0.4549], ["S", "4c", 0.0602, 0.25, 0.2982], ["S", "4c", 0.2114, 0.25, 0.7215], ["S", "4c", 0.2734, 0.25, 0.0091], ["S", "4c", 0.447, 0.25, 0.5922]], "relaxed_in": "B3LYP", "starting_structure": "a measured one from the Crystallography Open Database", "before_relaxation": {"space_group": "Pnma", "cell": {"a": 11.401, "b": 3.758, "c": 14.148}, "sites": [["Fe", "4c", 0.1834, 0.25, 0.1652], ["Sb", "4c", 0.0388, 0.25, 0.6145], ["Sb", "4c", 0.3554, 0.25, 0.4371], ["S", "4c", 0.078, 0.25, 0.3158], ["S", "4c", 0.1955, 0.25, 0.7298], ["S", "4c", 0.2764, 0.25, 0.0055], ["S", "4c", 0.4506, 0.25, 0.5954]]}}, "values": {"volume_Å3_per_atom": 26.0, "density_g_per_cm3": 3.9, "band_gap_eV": 2.39, "least_direct_gap_eV": 2.46, "magnetic_order": "antiferromagnetic", "net_spin_moment_μB_per_formula_unit": 0.0, "largest_atomic_spin_moment_μB": 3.53}, "measured": ["Measured at an unlisted temperature: a = 11.401 Å, b = 3.758 Å and c = 14.148 Å (Lemoine et al., Acta Crystallographica C, 1991; COD 9011372). The relaxed volume is 20.1% larger. In the measured cell, the relaxed fractional coordinates put the farthest atom 0.32 Å from its measured place. One Sb atom's 5 nearest S in the measured crystal lie at a mean of 2.71 Å, and in the relaxed one the same atoms lie at a mean of 2.80 Å. One Fe atom's 6 nearest S in the measured crystal lie at a mean of 2.53 Å, and in the relaxed one the same atoms lie at a mean of 2.60 Å. Either the calculation or the measurement may be at fault, since published coordinates are often much less sure than the cell."], "notes_on_the_results": {"notes": ["Relaxed FeSb₂S₄: space group Pnma, 28 atoms in the primitive cell, 26.00 Å³ per atom, 3.90 g/cm³", "Neighbours: Fe has 6 S at 2.54 to 2.66 Å [FeS₆ octahedron, angles 84 to 97°]. Sb1 has 3 S (1 at 2.43 and 2 at 2.52 Å) [SbS₃ trigonal pyramid]. Sb2 has 5 S (1 at 2.46, 2 at 2.57 and 2 at 3.19 Å) [SbS₃ trigonal pyramid]. S1 and S3 have 2 Sb at 2.52 to 2.57 Å and 1 Fe at 2.60 to 2.66 Å. S2 has 1 Sb at 2.43 Å and 2 Fe at 2.54 Å. S4 has 3 Sb (1 at 2.46 and 2 at 3.19 Å) and 2 Fe at 2.64 Å. The shortest Fe–Sb distance is 3.77 Å, Fe–Fe 3.81 Å and Sb–Sb 3.81 Å.", "The strongest bonds, judged by their lengths, form layers, and the shortest contact between those is Sb–S at 3.19 Å.", "Elemental Sb couldn't be calculated in B3LYP, so there is no formation energy.", "Magnetism: undecided, since B3LYP can't rank its best parallel and opposed orders. The results here are for the one that is antiferromagnetic, with no net moment. Spins are opposed in all of the Fe–Fe pairs at 3.81 Å. The moments within atomic spheres, whose radii are about 0.4 of each atom's shortest bond and so grow with it, are Fe ±3.53, S3 ±0.03 μB. r²SCAN searched the magnetic orders from 11 collinear starts, and its best with opposed spins was then relaxed in B3LYP, as were parallel spins. In B3LYP it lies 6.7 meV per Fe below them, give or take 28 on these k-meshes, which is too little to rank them. The order that can't be ranked against this one has a net moment. So that difference isn't given as the energy between orders. In r²SCAN itself, the best order with opposed spins lies 30 meV per Fe below parallel spins.", "This order shifts atoms by up to 0.01 Å, which is averaged out in the structure above.", "r²SCAN had relaxed the crystal to 22.35 Å³ per atom.", "Band gap (B3LYP): 2.39 eV, indirect. The least direct gap is 2.46 eV. That is in the zone of the magnetic cell, which is twice as large as the crystal's primitive cell and folds its bands. On this structure r²SCAN's gap is 0.68 eV, and its least direct gap is 0.71 eV."]}, "run_times": {"this_calculation": ["The learned potential PET-OMat, first guess at the structure, which DFT may not use (28 atoms): 8 s on 4 vCPUs (Intel Xeon).", "r²SCAN single point, 4 runs: from 11 s (28 atoms, 24 k-points, light settings) to 42 s (28 atoms, 20 k-points, spin-polarised) on 4 vCPUs, summing to 2.2 min.", "r²SCAN single point, 14 runs (spin-polarised): from 8 s (28 atoms, 24 k-points, light settings) to 46 s (56 atoms, 36 k-points) on 16 vCPUs, summing to 5.1 min.", "r²SCAN relaxation, 4 runs (spin-polarised): from 27 s (28 atoms, 72 k-points, 2 steps) to 75 s (56 atoms, 16 k-points, 8 steps) on 16 vCPUs (AMD EPYC), summing to 3.3 min.", "B3LYP single point, 2 runs (56 atoms, spin-polarised): 67 s (2 k-points) and 73 s (4 k-points) on 32 vCPUs (AMD EPYC).", "B3LYP single point (28 atoms, 4 k-points, spin-polarised): 62 s on 16 vCPUs (Intel Xeon).", "PBEsol+U single point, 4 runs (spin-polarised): from 13 s (28 atoms, 6 k-points) to 27 s (56 atoms, 4 k-points) on 4 vCPUs (AMD EPYC), summing to 76 s.", "PBEsol+U search for the lowest filling of the orbitals (56 atoms, 4 k-points, spin-polarised, light settings): 98 s on 16 vCPUs (AMD EPYC).", "PBEsol+U search for the lowest filling of the orbitals (28 atoms, 6 k-points, spin-polarised, light settings): 1.7 min on 4 vCPUs (AMD EPYC).", "B3LYP single point (56 atoms, 2 k-points, spin-polarised): 15 min on 32 vCPUs (AMD EPYC).", "B3LYP single point (28 atoms, 4 k-points, spin-polarised): 1.9 min on 16 vCPUs (AMD EPYC).", "B3LYP relaxation (28 atoms, 4 k-points, spin-polarised, 10 steps): 2.9 min on 16 vCPUs (AMD EPYC).", "B3LYP relaxation, 3 runs (spin-polarised): from 82 s (56 atoms, 2 k-points, 2 steps) to 7.5 min (56 atoms, 2 k-points, 10 steps) on 32 vCPUs, summing to 15 min.", "r²SCAN single point with band energies, 2 runs (56 atoms, 36 k-points, spin-polarised): 1.9 min (bands at 20 k-points) and 2.4 min (bands at 64 k-points) on 16 vCPUs.", "B3LYP single point with band energies (56 atoms, 4 k-points, bands at 1 k-point, spin-polarised): 2.2 min on 32 vCPUs (AMD EPYC).", "Together these used 24 vCPU-hours."]}}